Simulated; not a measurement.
{"formula": "MgCdSi2P4", "space_group": "I-4", "property": "vacancy", "of": {"defect": "Si vacancy", "site": ["Si", "2b", 0, 0, 0.5], "ends_as": "P on Si's site beside a vacancy of P", "charge": 0}, "method": {"name": "r²SCAN supercell, relaxed in a fixed cell", "program": "dft", "known_error": "In 25 pure metals the vacancy's energy was 0.3 eV from the measured one on average and up to 1.1 eV off, and five vacancies other than O's in compounds with a gap were 0.2 to 1.1 eV too low; no alloy or metallic compound was checked, and of magnetic compounds only two oxides, whose O vacancies were 0.3 and 0.9 eV too high."}, "notes": ["It is in a supercell of 64 atoms that repeats every 11.4 Å.", "In the compound the chemical potential of Si is at most its element's, and wherever it is lower, the vacancy costs less by as much.", "Only the neutral defect was calculated, though in a crystal with a gap a charged one may cost less.", "An element's sites are numbered in the order in which the structure lists them.", "The remaining notes are on the crystal's structure and ground state.", "The gap in r²SCAN is typically 20 to 30% too narrow, by our tests."], "caution": "Some of these results are doubtful; see the notes after them.", "values": {"formation_energy_with_its_atom_put_in_its_element_eV": 2.94, "element_as": "Si (space group Fd-3m)", "change_of_net_moment_muB": 0.0}, "structure": {"cell": {"a": 5.702, "c": 10.355}, "sites": [["Mg", "2a", 0, 0, 0], ["Cd", "2c", 0, 0.5, 0.25], ["Si", "2b", 0, 0, 0.5], ["Si", "2d", 0, 0.5, 0.75], ["P", "8g", 0.2056, 0.253, 0.6231]], "relaxed_in": "r²SCAN", "starting_structure": "a calculated one from the Open Quantum Materials Database"}, "ground_state": {"method": "r²SCAN", "program": "dft", "energy_above_hull_meV_per_atom": 0, "magnetic_order": "none"}, "notes_on_the_results": {"notes": ["Of the sites that DFT relaxed, the cheapest is Si1. With no atom moved, it would take 5.83 eV in a run without spin, and perhaps far less with spin.", "Relaxing moves the nearest atoms: 4 P by between 2.13 Å inwards and 0.06 Å outwards. One P atom moves into the empty site and leaves its own, so the defect is an antisite beside a vacancy of P. The distances that shorten by 0.4 Å or more, to under 3.6 Å, are 3 P–P from 3.68 to 2.23 Å and 1 Mg–Si from 3.85 to 2.99 Å.", "The crystal's gap in r²SCAN is 1.72 eV, and the vacancy leaves 2.0 electrons in it, about 0.3 eV above the valence band.", "A learned potential (PET-OMat) gave DFT its first guesses. It also pushed the atoms around this vacancy to look for other minima, and the lowest that it reached in that way led DFT to the form that counts. Such a search can miss a still lower one. Ten further starting structures for DFT had a new bond or two between the vacancy's anions, or one anion moved into the empty site. Those gave no clearly lower form. Also relaxed: Si2 from a pushed guess, 0.01 eV higher (its largest move is P's 2.25 Å and its shortest new contact is P–P at 2.22 Å); Si2 from the undistorted crystal, 1.45 eV higher (its largest move is P's 0.69 Å and its shortest new contact is P–P at 2.32 Å); Si1 from the undistorted crystal, 1.46 eV higher (its largest move is P's 0.72 Å and its shortest new contact is P–P at 2.33 Å)."]}, "run_times": {"this_property": ["The learned potential PET-OMat, relaxations of a supercell with a vacancy (63 atoms, 2 defect positions): 63 s on 16 vCPUs (AMD EPYC).", "r²SCAN relaxation in a fixed cell, 15 runs (9 k-points): from 25 s (63 atoms, 9 steps) to 78 s (63 atoms, 13 steps) on 16 vCPUs (AMD EPYC), summing to 12 min.", "r²SCAN single point, 32 runs (63 atoms): from 12 s (9 k-points) to 43 s (9 k-points, spin-polarised) on 16 vCPUs (AMD EPYC), summing to 17 min.", "r²SCAN single point, 2 runs (8 atoms): 6 s (128 k-points) and 6 s (72 k-points) on 4 vCPUs (AMD EPYC).", "Together these used 7.9 vCPU-hours.", "Its runs, timed or not, include those on the perfect crystal, but not any shared ones behind its element's energy."]}}